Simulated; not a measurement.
{"formula": "La2CoSn2", "space_group": "C2/m", "property": "orbital make-up of the electronic states", "method": {"name": "r²SCAN, with Löwdin's projections of the states", "program": "our DFT code", "known_error": "In our tests on 61 crystals, our DFT code and VASP agreed within 0.05 eV on a centre and 1 point on a share nine times in ten, but another choice of orbitals often changes a share by 10 to 60% of itself, and typically moves a centre by 0.1 eV, or by 0.3 for an early metal's d and 0.7 for a metal's p."}, "notes": ["Our DFT code projects the states on free atoms' orbitals, made orthogonal by Löwdin's method, and our own script averages over energy, so counts and shares are approximate.", "A shell's centre is the mean energy of the middle 80% of its filled states, over all its element's atoms, and its marks are the means around their 10% and 90% points. Its count includes its share of the bonds, so a formally empty shell has one too.", "Energies are from the Fermi level, and states are counted down to −12 eV, or −17 for La 5d, Sn 5s and Sn 5p. A shell may have gaps between its marks, so its centre is a mean and needn't be a level. Weight in a distant band can pull a mark far out, and the centre too.", "Densities of states are of both spins, and are converged to about 5%, except beside narrow peaks and in dips. Those at the Fermi level are averaged over about 0.1 eV, so beside a steep edge they take in its tail.", "The rest of the states lies in shells that aren't named, such as most elements' outer s, or in no orbital, as between the atoms. Most metals' empty p shells aren't projected on, so their neighbours' counts and shares take in part of that weight.", "The d shell of La is wide enough to take in part of the neighbours' states, so its weight in the filled states and at the Fermi level can be too high.", "The f shell of La is empty in the free atom, so its count is mixed in from other states, and its weight in the filled states and at the Fermi level depends much on the projection.", "These states are calculated without spin–orbit coupling, which would split Sn 5p.", "The remaining notes are on the crystal's structure and ground state.", "r²SCAN puts the magnetic metals Cr, Fe and Co too low in energy beside many of their compounds, so one that has been made can seem unstable, most of all where that element is among its competing phases.", "r²SCAN can give a metal moments that are too large, or that the real one lacks, and can choose the wrong order."], "caution": "The crystal's structure or ground state is in some doubt; see the notes after the results.", "structure": {"cell": {"a": 11.62, "b": 4.672, "c": 11.804, "beta": 120.94}, "sites": [["La", "4i", 0.0843, 0, 0.3898], ["La", "4i", 0.3198, 0, 0.8418], ["Co", "4i", 0.4129, 0, 0.1759], ["Sn", "4i", 0.0849, 0, 0.9336], ["Sn", "4i", 0.3697, 0, 0.3761]], "relaxed_in": "r²SCAN", "starting_structure": "a guess, made by putting other elements into a known structure and scaling its cell"}, "values": {"filled_shells": {"La 5d": {"electrons_per_atom": 2.2, "centre_eV": -1.83, "lower_mark_eV": -6.0, "upper_mark_eV": -0.3}, "La 4f": {"electrons_per_atom": 0.1, "centre_eV": -1.27, "lower_mark_eV": -3.8, "upper_mark_eV": -0.3}, "Co 3d": {"electrons_per_atom": 7.7, "centre_eV": -1.99, "lower_mark_eV": -3.2, "upper_mark_eV": -0.7}, "Sn 5s": {"electrons_per_atom": 1.4, "centre_eV": -7.33, "lower_mark_eV": -8.4, "upper_mark_eV": -4.7}, "Sn 5p": {"electrons_per_atom": 2.9, "centre_eV": -2.04, "lower_mark_eV": -4.1, "upper_mark_eV": -0.6}}, "states_at_the_fermi_level_per_eV_per_atom": 0.32, "mean_states_per_eV_per_atom_in_ranges_from_the_fermi_level": {"−1.5 to 0 eV": 1.0, "−0.3 to 0 eV": 0.5, "0 to 0.3 eV": 0.44, "0 to 1.5 eV": 0.69}, "shares_at_the_fermi_level_percent": {"La 5d": 42, "Co 3d": 25, "Sn 5p": 22, "La 4f": 5, "Sn 5s": 1, "the rest": 5}, "states_at_the_fermi_level_per_eV_per_atom_of_its_element": {"La 5d": 0.34, "La 4f": 0.044, "Co 3d": 0.4, "Sn 5s": 0.008, "Sn 5p": 0.18}}, "ground_state": {"method": "r²SCAN", "program": "our DFT code", "energy_above_hull_meV_per_atom": 123, "magnetic_order": "antiferromagnetic"}, "notes_on_the_results": {"notes": ["Within 1.5 eV of the Fermi level the density of states, per eV and atom and averaged over about 0.1 eV, is highest (1.34) at −1.00 eV. Within 1.5 eV of the Fermi level it is lowest (0.32) at +0.05 eV.", "The remaining notes are on the crystal's structure and ground state.", "The crystal's relaxation moved far from the starting structure."]}, "run_times": {"this_property": ["Our DFT code, r²SCAN single point with density of states (20 atoms, 192 k-points, 900-point k-mesh for the density of states, spin-polarised): 4.7 min on 16 vCPUs (AMD EPYC)."]}}